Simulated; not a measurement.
{"formula": "MgSe", "space_group": "P6_3/mmc", "property": "spin–orbit splittings at the band edges", "method": {"name": "r²SCAN with spin–orbit coupling", "program": "dft", "known_error": "In our tests on 11 semiconductors with no atom heavier than tellurium, r²SCAN's split-off energies were typically 5% under the measured ones (in Carrier and Wei, arXiv:cond-mat/0403409), while its gaps are usually too narrow, and its spin splittings have had only one test against measurement (Sakano et al., arXiv:1205.3005)."}, "notes": ["The bands, and so the gap, were made self-consistent with spin–orbit coupling, with no atom moved.", "The crystal has an inversion, which with time reversal keeps every level twofold, so no band's spins are split.", "The remaining notes are on the crystal's structure and ground state.", "The gap in r²SCAN is typically 20 to 30% too narrow, by our tests."], "caution": "The crystal's structure or ground state is in some doubt; see the notes after the results.", "structure": {"cell": {"a": 3.846, "c": 6.416}, "sites": [["Mg", "2a", 0, 0, 0], ["Se", "2c", "1/3", "2/3", 0.25]], "relaxed_in": "r²SCAN", "starting_structure": "a calculated one from the Alexandria database"}, "values": {"r²SCAN_gap_without_the_coupling_eV": 3.13, "r²SCAN_gap_with_the_coupling_eV": 3.0, "valence_top_at": "Γ", "conduction_bottom_at": "K", "valence_split_off_energy_eV": 0.41, "valence_spin_splitting_meV": 0, "valence_spin_splitting_coefficient_α_eV_Å": 0, "conduction_spin_splitting_meV": 0, "conduction_spin_splitting_coefficient_α_eV_Å": 0}, "measured": ["Measured on MgSe (zinc blende, F-43m): band gap 4.05 eV (300 K)."], "ground_state": {"method": "r²SCAN", "program": "dft", "energy_above_hull_meV_per_atom": 24, "magnetic_order": "none"}, "notes_on_the_results": {"notes": ["Without the coupling, the valence edge at Γ has three levels within 142 meV. With it, the second pair of levels there lies 82 meV lower than the first, and the third 468 meV lower. That fits one threefold level which the crystal field has split, with a split-off energy of 409 meV, though the levels' orbitals weren't examined.", "Without the coupling, the conduction edge isn't a threefold level that lies clear of the other bands, so it gets no split-off energy.", "The remaining notes are on the crystal's structure and ground state.", "The crystal lies 24 meV per atom above another structure of this formula, one from the Materials Project in space group P6_3mc.", "Another structure of this formula, a measured one (COD 9008673) in space group Fm-3m, lies 12 meV per atom below the crystal."]}, "run_times": {"this_property": ["r²SCAN+SOC single point with band energies (4 atoms, 144 k-points, with a search for the band edges over many further k-points): 6 s on 4 vCPUs (AMD EPYC)."]}}